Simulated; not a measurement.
{"formula": "La3In2Ge", "space_group": "P-3m1", "property": "plasma frequency and Fermi velocity", "method": {"name": "r²SCAN", "program": "The DFT code and BoltzTraP2 26.3.1", "known_error": "In our tests on 28 metals, its plasma frequencies missed the measured ones by 13% in the median and were mostly too high, most of all in the magnets Fe and FeSn, at 1.7 and 2.6 times the measured."}, "notes": ["BoltzTraP2 interpolated the bands from 394 irreducible k-points. The sums over the Fermi surface are at 300 K, without spin–orbit coupling. The plasma frequency is Drude's, unscreened. All electrons are taken to have one mean free path λ, which isn't calculated. Correlations that make electrons heavier are left out."], "values": {"plasma_frequency_eV": 3.0, "rms_fermi_velocity_1e5_m_per_s": 4.77, "resistivity_times_mean_free_path_1e-16_ohm_m2": 28.4, "lowest_plasma_frequency_eV": 2.9, "highest_plasma_frequency_eV": 3.19, "resistivity_times_mean_free_path_along_best_axis_1e-16_ohm_m2": 27.3, "resistivity_times_mean_free_path_along_worst_axis_1e-16_ohm_m2": 28.9}, "structure": {"cell": {"a": 5.453, "c": 6.806}, "sites": [["La", "1a", 0, 0, 0], ["La", "2d", "1/3", "2/3", 0.3776], ["In", "2d", "1/3", "2/3", 0.871], ["Ge", "1b", 0, 0, 0.5]], "relaxed_in": "r²SCAN", "starting_structure": "a calculated one from the Alexandria database"}, "ground_state": {"method": "r²SCAN", "program": "dft", "energy_above_hull_meV_per_atom": 107, "magnetic_order": "none"}, "notes_on_the_results": {"notes": ["The plasma frequency is 2.90 eV in the ab plane and 3.19 along c, with a root mean square of 3.00. On their own k-mesh, these sums have 0.44 states per eV and atom at the Fermi level.", "The resistivity times λ is 28.9 × 10⁻¹⁶ Ω m² in the ab plane and 27.3 along c, with a harmonic mean of 28.4."]}, "run_times": {"this_property": ["r²SCAN single point with band energies, 2 runs (6 atoms, 288 k-points): 14 s (bands at 60 k-points) and 21 s (bands at 131 k-points) on 4 vCPUs (AMD EPYC).", "r²SCAN single point with band energies, 3 runs (6 atoms, 288 k-points): from 13 s (bands at 394 k-points) to 15 s (bands at 320 k-points) on 16 vCPUs (AMD EPYC), summing to 42 s.", "BoltzTraP2, band interpolation and Boltzmann transport, 3 runs (6 atoms): from 3 s (4 bands, 60 irreducible k-points) to 4 s (5 bands, 394 irreducible k-points) on 4 vCPUs (Intel Xeon), summing to 10 s.", "Together these used 14 vCPU-minutes."]}}